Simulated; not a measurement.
{"formula": "BaCa2MgSi2O8", "space_group": "P-3m1", "property": "elastic stiffness", "method": {"name": "r²SCAN, from the stresses under strains of about 1% with the atoms relaxed, at 0 K", "program": "dft", "known_error": "In our tests of r²SCAN on semiconductors and insulators without moments, the bulk modulus was typically 6% from the measured one (167 crystals), and the shear modulus 4%, mostly too high (57)."}, "notes": ["The constants are the independent ones, in Voigt's notation, with x along a and y in the plane of a and b.", "The first three moduli are a polycrystal's, as Hill's means of Reuss's and Voigt's bounds, and they give the sound speeds and the Debye temperature. The hydrostatic bulk modulus is a single crystal's, in the limit of zero pressure. The minimum conductivity is Cahill's estimate of what vibrations alone would carry in the same solid fully disordered, at high temperature, and isn't the crystal's.", "An elastically stable crystal can still have unstable vibrations.", "The remaining notes are on the crystal's structure and ground state.", "The gap in r²SCAN is typically 20 to 30% too narrow, by our tests."], "caution": "The crystal's structure or ground state is in some doubt; see the notes after the results.", "values": {"bulk_modulus_GPa": 116, "shear_modulus_GPa": 64.4, "young_modulus_GPa": 163, "poisson_ratio": 0.27, "elastically_stable": true, "elastic_constants_GPa": {"C11": 191, "C12": 77.7, "C13": 59.1, "C33": 276, "C44": 61.2, "C14": -9.2}, "density_g_per_cm3": 4.09, "hydrostatic_bulk_modulus_GPa": 115, "bulk_modulus_bounds_GPa": [115, 117], "shear_modulus_bounds_GPa": [62.4, 66.5], "universal_anisotropy_index": 0.35, "bulk_over_shear_modulus": 1.8, "young_moduli_along_x_y_z_GPa": [152, 152, 250], "linear_compressibilities_along_x_y_z_per_TPa": [3.23, 3.23, 2.24], "longitudinal_sound_speed_km_per_s": 7.03, "transverse_sound_speed_km_per_s": 3.97, "mean_sound_speed_km_per_s": 4.42, "debye_temperature_K": 569, "minimum_lattice_thermal_conductivity_W_per_m_K": 1.6}, "structure": {"cell": {"a": 5.433, "c": 6.773}, "sites": [["Ba", "1a", 0, 0, 0], ["Ca", "2d", "1/3", "2/3", 0.3449], ["Mg", "1b", 0, 0, 0.5], ["Si", "2d", "1/3", "2/3", 0.7773], ["O", "2d", "1/3", "2/3", 0.0147], ["O", "6i", 0.1754, 0.8246, 0.6769]], "relaxed_in": "r²SCAN", "starting_structure": "a calculated one from the Alexandria database"}, "ground_state": {"method": "r²SCAN", "program": "dft", "energy_above_hull_meV_per_atom": 18, "magnetic_order": "none"}, "notes_on_the_results": {"notes": ["The remaining notes are on the crystal's structure and ground state.", "The crystal lies 18 meV per atom above another structure of this formula, a measured one (COD 1544333) in space group P-3."]}, "run_times": {"this_property": ["r²SCAN relaxation in a fixed cell for the elastic constants, 5 runs (14 atoms, 135 k-points): from 7 s (2 steps) to 14 s (6 steps) on 16 vCPUs (AMD EPYC), summing to 59 s."]}}